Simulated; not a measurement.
{"formula": "FeSn3(PO4)6", "space_group": "R3", "property": "effective masses", "method": {"name": "r²SCAN+U without spin–orbit coupling or phonons, as the bare bands' conductivity masses, averaged over each edge's carriers at 300 K", "program": "The DFT code and BoltzTraP2 26.3.1"}, "notes": ["A carrier's mass is the harmonic mean over directions.", "The distance to the next band is the least at one k-point, among the states within 0.1 eV of the edge.", "A density-of-states mass is that of one band with both spins which would hold as many carriers.", "The moments are held in their order, which a real crystal may have lost at 300 K. Another order, even of nearly the same energy, can halve or double a heavy mass.", "These masses can depend strongly on the U, and with the same U two codes differed by a quarter in one of our tests. Real carriers in such a crystal may hop as small polarons, which are left out.", "Coordinates of k are in the reciprocal axes of the conventional cell.", "The remaining notes are on the crystal's structure and ground state.", "In our tests on oxides, the gap in r²SCAN with a U missed measured ones by 0.5 eV on average, and was about as often too wide as too narrow.", "r²SCAN+U can choose the wrong magnetic order, or give one to a crystal that really has none."], "caution": "Some of these results are doubtful; see the notes after them.", "structure": {"cell": {"a": 8.572, "c": 22.273}, "sites": [["Fe", "3a", 0, 0, -0.0005], ["Sn", "3a", 0, 0, 0.2149], ["Sn", "3a", 0, 0, 0.4967], ["Sn", "3a", 0, 0, 0.71], ["P", "9b", -0.0009, 0.2896, 0.1058], ["P", "9b", -0.0013, 0.7118, 0.6062], ["O", "9b", -0.0278, 0.7959, 0.2673], ["O", "9b", 0.0421, 0.2084, 0.0506], ["O", "9b", 0.0774, 0.2181, 0.7635], ["O", "9b", 0.0076, 0.8083, 0.5479], ["O", "9b", 0.1788, 0.7326, 0.3257], ["O", "9b", 0.1376, 0.4745, 0.8295], ["O", "9b", 0.1356, 0.4896, 0.1085], ["O", "9b", 0.1901, 0.7478, 0.6201]], "relaxed_in": "r²SCAN+U (U = 2.5 eV on Fe)", "starting_structure": "a calculated one from the Materials Project"}, "values": {"electron_mass_mₑ": 5.7, "electron_masses_by_direction_mₑ": {"in the ab plane": 6.5, "along c": 4.6}, "electron_density_of_states_mass_mₑ": 2.5, "effective_density_of_conduction_states_at_300_K_per_cm3": 1e+20, "conduction_bottom_at": "Γ", "distance_to_the_next_conduction_band_of_its_spin_eV": 0.05, "distance_to_the_conduction_bottom_of_the_other_spin_eV": 4.64, "hole_mass_mₑ": 28, "hole_masses_by_direction_mₑ": {"in the ab plane": 26, "along c": 33}, "hole_density_of_states_mass_mₑ": 15, "effective_density_of_valence_states_at_300_K_per_cm3": 1.5e+21, "valence_top_at": "near k = (0.42, −0.25, 1.47)", "distance_to_the_next_valence_band_of_its_spin_eV": 0.0, "distance_to_the_valence_top_of_the_other_spin_eV": 0.05}, "ground_state": {"method": "r²SCAN+U", "program": "dft", "energy_above_hull_meV_per_atom": 102, "magnetic_order": "ferromagnetic"}, "notes_on_the_results": {"notes": ["HSE06 puts the valence top at zone-boundary point k = (0, 0, 1.5), so the holes' masses may differ from these.", "The gap of these bands, 0.27 eV, is well under HSE06's, 1.02, but HSE06 can overstate the gaps of such compounds, so either may be the nearer.", "The real crystal may be a metal, without these band edges.", "The remaining notes are on the crystal's structure and ground state.", "The crystal's relaxation moved far from the starting structure."], "on_the_method": {"known_error": "We have no test on magnets or on bands as narrow as its electrons' and holes', whose masses depend strongly on the functional and the U, and whose real carriers often hop as small polarons."}}, "run_times": {"this_property": ["r²SCAN+U single point with band energies, 6 runs (34 atoms, 128 k-points, spin-polarised): from 34 s (bands at 1 k-point) to 4.0 min (bands at 320 k-points) on 16 vCPUs (AMD EPYC), summing to 12 min.", "BoltzTraP2, band interpolation and Boltzmann transport (34 atoms, 21 bands, 154 irreducible k-points): 7 s on 4 vCPUs (AMD EPYC).", "Together these used 3.3 vCPU-hours."]}}